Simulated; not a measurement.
{"formula": "MgNiRuSi", "space_group": "F-43m", "property": "Mössbauer parameters", "of": {"nucleus": "99Ru"}, "method": {"name": "r²SCAN", "program": "dft", "known_error": "In our tests its isomer shifts missed 11 measured ones by 0.06 mm/s on average, of a range of 1.9."}, "notes": ["The parameters are for atoms at rest. Velocities are for the γ ray of 89.4 keV.", "The isomer shift is against Ru metal, from the density at the nucleus by a straight line that is fitted to the measured shifts of 11 sites. Four of those are complex ions, which we calculated in salts of our own choice."], "structure": {"cell": {"a": 5.837}, "sites": [["Mg", "4a", 0, 0, 0], ["Ni", "4c", 0.25, 0.25, 0.25], ["Ru", "4d", 0.75, 0.75, 0.75], ["Si", "4b", 0.5, 0.5, 0.5]], "relaxed_in": "r²SCAN", "starting_structure": "a calculated one from the Open Quantum Materials Database"}, "values": {"sites": {"Ru": {"isomer_shift_mm_per_s": -0.43, "quadrupole_coupling_mm_per_s": 0}}}, "ground_state": {"method": "r²SCAN", "program": "dft", "energy_above_hull_meV_per_atom": 95, "magnetic_order": "none"}, "notes_on_the_results": {"notes": ["By Löwdin's projections, Ru's d orbitals hold 7.91 electrons. These counts move charge from anions to cations, so they compare only between sites with like neighbours, and to about 0.03 electron."]}, "run_times": {"this_property": ["r²SCAN single point with electric field gradients, 2 runs (4 atoms): 26 s (20×20×20 k-mesh) and 51 s (27×27×27 k-mesh) on 4 vCPUs (Intel Xeon).", "r²SCAN single point (4 atoms, 16×16×16 k-mesh): 18 s on 4 vCPUs (Intel Xeon).", "Together these used 6.3 vCPU-minutes."]}}